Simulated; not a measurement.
{"formula": "In2Nb3F9", "space_group": "C2/m", "property": "surface energy and band edges", "of": {"face": "(1 1 -1)", "termination": "In, with half a plane of F at 0.30 Å, half a plane of F at 1.15 Å and F at 1.47 Å beneath it as cut"}, "method": {"name": "r²SCAN on a slab", "program": "dft"}, "notes": ["The cut isn't flat, but goes round some atoms.", "The cut breaks 5.1 In–F (2.53 Å) bonds per nm², for the two new faces together.", "The slab is bare and stoichiometric. A learned potential (PET-OMat) chose its cut and starting positions, from which r²SCAN relaxed it.", "The remaining notes are on the crystal's structure and ground state.", "The gap of a halide in r²SCAN is typically 25 to 35% too narrow, by our tests."], "caution": "Some of these results are doubtful; see the notes after them.", "values": {"surface_energy_J_per_m2": null, "ionisation_energy_eV": null, "electron_affinity_eV": null}, "structure": {"cell": {"a": 10.106, "b": 13.072, "c": 7.924, "beta": 110.01}, "sites": [["In", "8j", 0.1104, 0.1439, 0.3646], ["Nb", "4i", 0.3906, 0, 0.1615], ["Nb", "8j", 0.1221, 0.3956, 0.1452], ["F", "4g", 0, 0.2743, 0], ["F", "4i", 0.2661, 0, 0.3287], ["F", "4i", 0.2342, 0, 0.6859], ["F", "8j", -0.0118, 0.3856, 0.6751], ["F", "8j", 0.2514, 0.1127, 1.015], ["F", "8j", 0.2494, 0.2845, 0.3301]], "relaxed_in": "r²SCAN", "starting_structure": "a calculated one from the Alexandria database", "slab": {"atoms": 56, "thickness_A": 12.6, "surface_cell": {"a": 8.26, "b": 10.49, "gamma": 64.5}}}, "ground_state": {"method": "r²SCAN", "program": "dft", "energy_above_hull_meV_per_atom": 53, "magnetic_order": "none"}, "notes_on_the_results": {"notes": ["More than 3.5 Å below the face, neighbouring atoms move 1.9 Å against each other as the slab relaxes, so it may no longer be a piece of this crystal. So its figures are unreliable, and none is given as a value.", "The remaining notes are on the crystal's structure and ground state.", "The crystal's relaxation moved far from the starting structure."], "on_the_method": {"known_error": "None applies, since it gives no value."}}, "run_times": {"this_property": ["The learned potential PET-OMat, first guess at the structure, which DFT may not use (28 atoms): 18 s on 4 vCPUs (AMD EPYC).", "The learned potential PET-OMat, screening and relaxations of candidate slabs, 4 runs: from 2.7 min (at most 128 atoms, 1 face) to 11 min (at most 128 atoms, 12 faces) on 16 vCPUs (AMD EPYC), summing to 24 min.", "r²SCAN relaxation in a fixed cell, 5 runs (cell with vacuum): from 13 s (84 atoms, 4 k-points, 3 steps) to 95 s (84 atoms, 6 k-points, 8 steps) on 16 vCPUs, summing to 3.3 min.", "r²SCAN single point, 7 runs (cell with vacuum): from 11 s (56 atoms, 9 k-points) to 1.8 min (84 atoms, 9 k-points) on 16 vCPUs, summing to 3.8 min.", "r²SCAN single point, 3 runs (28 atoms): from 50 s to 65 s (both of those: 36 k-points) on 4 vCPUs (Intel Xeon), summing to 2.8 min.", "r²SCAN single point with band energies, 2 runs (84 atoms, 9 k-points, cell with vacuum): 90 s (bands at 13 k-points) and 2.6 min (bands at 20 k-points) on 16 vCPUs (Intel Xeon).", "r²SCAN single point with band energies, 2 runs (28 atoms, bands at 1 k-point): 27 s (18 k-points) and 33 s (3×3×3 k-mesh) on 4 vCPUs (Intel Xeon).", "HSE06 single point with band energies (28 atoms, 3×3×3 k-mesh, bands at 1 k-point): 19 s on 16 vCPUs (AMD EPYC).", "HSE06 single point, 2 runs (56 atoms, 4 k-points, cell with vacuum): 2.0 to 3.0 min each on 16 vCPUs (Intel Xeon).", "Together these used 11 vCPU-hours.", "These runs were for 3 cuts of its faces together."]}}